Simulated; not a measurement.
{"step": "Mo((CH3)3CN)(NH)* → Mo(NH)* + (CH3)3CN*", "face": "β-Mo₂N(001)", "about": "Part of a network of reactions for the thermal atomic layer deposition of Mo2N on itself. The slab was cut from the crystal at rev-vdW-DF2's lattice (a = 4.244, c = 7.987 Å), and is 10.3 Å thick, with its lowest 67% of atoms held and Mo and N outermost. In rev-vdW-DF2 it had the lowest surface energy of 12 endings with the film's own formula, of 8 low-index faces that aren't polar, each in its smallest cell. In rev-vdW-DF2's tests of this slab with Cl, CO and an adatom, a finer k-mesh than the energies' moved an energy of adsorption by up to 0.03 eV (1.3%), a wider cell (where the site was the same) by 0.01 eV (0.4%), and more held layers by 0.01 eV (0.6%), where the percentages are of those energies' mean size. In rev-vdW-DF2 3.5% of the bulk crystal's phonon modes are imaginary, down to 125i cm⁻¹, so it may distort, though this slab didn't. By that functional's static energies this ending would take up more N wherever the film is stable, so a lone fragment here binds to a face that would probably be partly covered. Vibrations are taken on a rigid slab, so by the reduced mass the stretch of a bond to one of its N, other than H's, can be a quarter or more too low. The film is taken to be this form of the crystal, though it may grow in another, or be amorphous.", "method": "Plane-wave PAW DFT in our DFT code. rev-vdW-DF2 made the structures and vibrations, from starts that learned potentials proposed, and r²SCAN+rVV10, optB88-vdW and RPBE are single points on those structures. optB88-vdW is close kin to rev-vdW-DF2, so their agreement shows little, and RPBE has no dispersion, so it binds large fragments too weakly. A star marks what is adsorbed. Each fragment is alone in its cell on a clean face, where a film that grows is crowded and rough. Energies are electronic, with no zero-point energy unless they say so. The slab is Mo72N36, with its lowest 72 atoms held, in a cell of 1.08 nm² by 27.5 Å, with a dipole correction. Its k-mesh is 2×2 shifted for structures and 3×3 shifted for energies, which are extrapolated from a Gaussian smearing of 0.2 eV. Each energy had a search for lower electronic states. rev-vdW-DF2's also tested for a magnet, and the other methods have spin only where it found one. Wavenumbers are with the slab held still, so by the reduced mass the stretch of a bond to one of its atoms is too low, by up to about half where that atom is much the lighter. Reactants and products are each at their lowest found, and apart, from runs that aren't among those timed here. Atoms count as bonded within 1.22 times the sum of their covalent radii plus 0.1 Å, and hollows of different stacking aren't told apart.", "search": "The learned potential PET-MAD began 18 scans and 40 guesses with the bonds half made, and refined the lowest, which it also tried at 24 other places. Another learned potential climbed from 32 copies of the lowest tops. DFT tried 2 of the lowest paths, and a lower one may exist. Moves between sites and conformers are taken to be faster than the step. One calculator jumped between all these structures, which is the likely cause of any warning on its trajectory's energy.", "known_errors": ["Against 15 barriers of small molecules on Ru, Rh, Ir and NiAl, derived from measurements (three are those of functionals that match molecular beams, one of them RPBE), the mean absolute error was 0.41 eV (46% of the mean size) in rev-vdW-DF2, 0.50 (55%) in r²SCAN+rVV10, 0.35 (39%) in optB88-vdW and 0.16 (18%) in RPBE. On average rev-vdW-DF2 put the 7 from the gas 0.56 eV (77%) too low, the 5 splittings on the surface 0.29 eV (31%) too low and the 3 recombinations 0.28 eV (22%) too high. In rev-vdW-DF2, 29 differences between them of over 0.2 eV (0.87 on average) were 58% off, and 86% had the right sign. So rev-vdW-DF2 missed our pass mark (0.2 eV and 25%, with differences under 50% off and 85% right in sign). RPBE met it. Trends between faces are barely tested. No measured case had a halogen, a precursor or a large ligand, or was on Mo or a silicide.", "In all 26 whole reactions that were checked against tabulated enthalpies (of metal halides, carbonyls and RuO₄), all four methods put the way from the gaseous precursor to the film too far uphill, by a mean 1.6 to 1.9 eV a molecule (47% to 57% of the mean size). Their spread doesn't show this error, and how it's shared among the steps is unknown.", "A random 162 steps were searched again on PET-MAD alone, about three times as hard and from another seed. In rev-vdW-DF2 its top was over 0.1 eV lower (about 14% of a typical barrier) in 24, and that much higher in 11. Only 10 of the lower ones were converged saddles that lead to the products, and those were at most 0.5 eV lower.", "As a test of the program alone, VASP made r²SCAN+rVV10 single points on the same structures for 1099 steps of smaller fragments without spin. Its barriers differed from our DFT code's by a mean 0.004 eV (0.6% of their mean size), and by at most 0.03."], "reaction_energy_eV": {"rev-vdW-DF2": 1.14, "r²SCAN+rVV10": 1.37, "optB88-vdW": 1.15, "RPBE": 1.37, "range": "0.23 eV, 18% of their mean size (0.23 eV without RPBE)", "signs": "agree"}, "in_rev-vdW-DF2": {"apart": {"Mo((CH3)3CN)(NH)*": "Mo to 4 Mo; N to 1 Mo (×2)", "Mo(NH)*": "Mo to 4 Mo; N to 1 Mo", "(CH3)3CN*": "N to 4 Mo"}, "at_the_top": {"bonds_to_the_slab_Å": {"Mo1–Mo(s)": [2.53, 2.65, 2.68, 2.78], "N15–Mo(s)": [2.15, 2.29, 2.29, 2.57], "N16–Mo(s)": [2.06]}, "own_bonds_Å": {"C2–C6": 1.53, "C6–C7": 1.54, "C6–C11": 1.54, "C6–N15": 1.51, "Mo1–N16": 1.9}, "bader_charge_e": -1.24, "bader_charges_e": {"Mo1": 0.52, "C2": 0.01, "C6": 0.33, "C7": -0.01, "C11": -0.01, "N15": -1.18, "N16": -1.16}, "work_function_eV": {"clean": 4.15, "with_it": 3.46}, "d_band_centre_of_the_bonded_atoms_when_clean_eV": -0.31, "largest_move_of_a_slab_atom_Å": 0.19, "structure_Å": "Mo1 0.00 0.00 1.42; C2 4.25 2.73 2.96; H3 4.82 3.59 2.54; H4 4.28 2.81 4.06; H5 4.78 1.81 2.67; C6 2.81 2.74 2.44; C7 2.12 4.03 2.89; H8 2.67 4.92 2.55; H9 2.04 4.08 3.99; H10 1.09 4.08 2.49; C11 2.06 1.54 3.06; H12 0.97 1.64 2.83; H13 2.15 1.55 4.16; H14 2.45 0.58 2.67; N15 2.82 2.68 0.94; N16 -1.21 -1.40 1.82; H17 -1.26 -2.19 2.48; Mo(s) 1.56 1.40 -0.25; Mo(s) -1.53 -1.65 -0.20; Mo(s) 1.39 -1.54 -0.23; Mo(s) -1.45 1.28 -0.22; Mo(s) 4.40 4.27 -0.31; Mo(s) 1.62 4.23 -0.24; Mo(s) 4.39 1.49 -0.23"}}, "doubts": ["Some of these results are doubtful; see the notes after them."], "notes_on_the_results": {"doubts": ["Mo((CH3)3CN)(NH)* had the program's warning on its electronic state: density in vacuum.", "Mo(NH)* had the program's warning on its electronic state: density in vacuum."]}, "run_times": ["a search for a fragment's poses with the learned potential PET-MAD (125 atoms): 1,219 s on 16 vCPUs (AMD EPYC).", "a search for a step's saddles with the learned potential PET-MAD (125 atoms): 3,039 s on 16 vCPUs (Intel Xeon).", "rev-vdW-DF2 search for a saddle and its ends in our DFT code, with the learned potential PET-MAD choosing the steps, 2 runs (125 atoms): 1,043 to 2,482 s each on 16 vCPUs (AMD EPYC).", "rev-vdW-DF2 relaxation of a slab in our DFT code (108 atoms): 56 s on 16 vCPUs (AMD EPYC).", "rev-vdW-DF2 single point on a slab in our DFT code, with a search for lower electronic states, 3 runs (108 to 125 atoms): 31 to 1,926 s each on 16 vCPUs (AMD EPYC, Intel Xeon).", "r²SCAN+rVV10 single point on a slab in our DFT code, with a search for lower electronic states, 2 runs (108 to 125 atoms): 156 to 227 s each on 16 vCPUs (AMD EPYC).", "optB88-vdW single point on a slab in our DFT code, with a search for lower electronic states, 2 runs (108 to 125 atoms): 95 to 299 s each on 16 vCPUs (Intel Xeon).", "RPBE single point on a slab in our DFT code, with a search for lower electronic states, 2 runs (108 to 125 atoms): 122 to 299 s each on 16 vCPUs (Intel Xeon).", "searches for saddles and their ends with a learned potential, and not DFT (125 atoms): 32 s on one shared H100.", "rev-vdW-DF2 force constants of an adsorbate by finite differences in our DFT code, 3 runs (125 atoms): 793 to 2,092 s each on 16 vCPUs (AMD EPYC, Intel Xeon)."]}